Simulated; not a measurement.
{"formula": "Co3O2F4", "space_group": "P-1", "property": "effective masses", "method": {"name": "r²SCAN+U without spin–orbit coupling or phonons, as the bare bands' conductivity masses, averaged over each edge's carriers at 300 K", "program": "The DFT code and BoltzTraP2 26.3.1"}, "notes": ["A carrier's mass is the harmonic mean over directions.", "The distance to the next band is the least at one k-point, among the states within 0.1 eV of the edge.", "A density-of-states mass is that of one band with both spins which would hold as many carriers.", "The moments are held in their order, which a real crystal may have lost at 300 K. Another order, even of nearly the same energy, can halve or double a heavy mass.", "Values are capped at 50 mₑ. A heavier mass is only rough, and the interpolation's noise can make it far too light.", "These masses can depend strongly on the U, and with the same U two codes differed by a quarter in one of our tests. Real carriers in such a crystal may hop as small polarons, which are left out.", "Coordinates of k are in the reciprocal axes of the conventional cell.", "The remaining notes are on the crystal's structure and ground state.", "In our tests on five chlorides and bromides, the gap in r²SCAN with a U was up to 1.5 eV too narrow. We have tested no fluoride, whose gap may be several eV too narrow.", "r²SCAN+U can choose the wrong magnetic order, or give one to a crystal that really has none."], "caution": "Some of these results are doubtful; see the notes after them.", "values": {"electron_mass_mₑ": 43, "electron_masses_by_direction_mₑ": {"at 24° from the normal to the bc plane": 24, "at 16° from [111]": "over 50", "at 24° from [11−1]": "over 50"}, "electron_density_of_states_mass_mₑ": 16, "effective_density_of_conduction_states_at_300_K_per_cm3": 1.6e+21, "conduction_bottom_at": "zone-boundary point k = (0, 0, 0.5)", "distance_to_the_next_conduction_band_of_its_spin_eV": 0.07, "distance_to_the_conduction_bottom_of_the_other_spin_eV": 0.35, "hole_mass_mₑ": 9.3, "hole_masses_by_direction_mₑ": {"at 21° from [1−1−1]": 6.1, "at 18° from [11−1]": 9.5, "at 21° from [111]": 19}, "hole_density_of_states_mass_mₑ": 5.4, "effective_density_of_valence_states_at_300_K_per_cm3": 3.1e+20, "valence_top_at": "zone-boundary point k = (0, 0.5, 0)", "distance_to_the_next_valence_band_of_its_spin_eV": 0.24, "distance_to_the_valence_top_of_the_other_spin_eV": 0.06}, "structure": {"cell": {"a": 4.642, "b": 5.612, "c": 7.612, "alpha": 86.47, "beta": 86.93, "gamma": 87.16}, "sites": [["Co", "1a", 0, 0, 0], ["Co", "1e", 0.5, 0.5, 0], ["Co", "2i", 0.0162, 0.6491, 0.3257], ["Co", "2i", 0.4686, 0.1797, 0.3448], ["O", "2i", 0.1979, 0.3589, 0.4454], ["O", "2i", 0.1831, 0.6955, 0.115], ["F", "2i", 0.2265, 0.035, 0.7532], ["F", "2i", 0.308, 0.1919, 0.1065], ["F", "2i", 0.2988, 0.8688, 0.4377], ["F", "2i", 0.3004, 0.5539, 0.7619]], "relaxed_in": "r²SCAN+U (U = 2.3 eV on Co)", "starting_structure": "a calculated one from the Materials Project"}, "ground_state": {"method": "r²SCAN+U", "program": "dft", "energy_above_hull_meV_per_atom": 89, "magnetic_order": "ferrimagnetic", "kind_of_order_is_decided_in_this_method": false}, "notes_on_the_results": {"notes": ["Electrons, whose edge lies at the zone-boundary point k = (0, 0, 0.5): 23.5 mₑ at 24° from the normal to the bc plane, 56 at 16° from [111] and 100 at 24° from [11−1], with a harmonic mean of 43.0. Their density-of-states mass, that of one band with both spins which would hold as many carriers as all their valleys do, is 16.1 mₑ. At the edge's own wavevector, the next band of its spin lies 0.30 eV higher. Among the states within 0.1 eV of the edge, that vertical distance falls to about 0.07 eV. The other spin's edge lies about 0.35 eV higher.", "The gap of these bands, 0.95 eV, is well under HSE06's, 1.98, but HSE06 can overstate the gaps of such compounds, so either may be the nearer.", "The remaining notes are on the crystal's structure and ground state.", "Another structure of this formula, one from the Materials Project in space group Pmn2_1, lies 11 meV per atom below the crystal."], "on_the_method": {"known_error": "We have no test on magnets or on bands as narrow as its electrons' and holes', whose masses depend strongly on the functional and the U, and whose real carriers often hop as small polarons."}}, "run_times": {"this_property": ["r²SCAN+U single point with band energies, 6 runs (18 atoms, 192 k-points, spin-polarised): from 18 s (bands at 1 k-point) to 73 s (bands at 320 k-points) on 16 vCPUs, summing to 5.1 min.", "BoltzTraP2, band interpolation and Boltzmann transport (18 atoms, 9 bands, 513 irreducible k-points): 11 s on 4 vCPUs (AMD EPYC).", "Together these used 82 vCPU-minutes."]}}